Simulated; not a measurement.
{"formula": "C2H4N5NaO6", "space_group": "C2/c", "property": "spin–orbit splittings at the band edges", "method": {"name": "r²SCAN with spin–orbit coupling", "program": "dft", "known_error": "In our tests on 11 semiconductors with no atom heavier than tellurium, r²SCAN's split-off energies were typically 5% under the measured ones (in Carrier and Wei, arXiv:cond-mat/0403409), while its gaps are usually too narrow, and its spin splittings have had only one test against measurement (Sakano et al., arXiv:1205.3005)."}, "notes": ["The bands, and so the gap, were made self-consistent with spin–orbit coupling, with no atom moved.", "The crystal has an inversion, which with time reversal keeps every level twofold, so no band's spins are split.", "Coordinates of k are in the reciprocal axes of the conventional cell.", "The remaining notes are on the crystal's structure and ground state.", "The gap in r²SCAN+rVV10 is typically 20 to 30% too narrow, by our tests."], "structure": {"cell": {"a": 15.285, "b": 8.682, "c": 6.491, "beta": 116.61}, "sites": [["Na", "4e", 0, 0.0687, 0.25], ["C", "8f", 0.0689, 0.4404, 0.2663], ["O", "8f", 0.0928, 0.1075, 0.6634], ["O", "8f", 0.1719, 0.2495, 0.2708], ["O", "8f", 0.2206, 0.4877, 0.2959], ["N", "4e", 0, 0.3417, 0.25], ["N", "8f", 0.0458, 0.4103, 0.7609], ["N", "8f", 0.1606, 0.388, 0.2799], ["H", "8f", 0.0907, 0.2139, 0.7106], ["H", "8f", 0.1607, 0.0865, 0.7012]], "relaxed_in": "r²SCAN+rVV10", "starting_structure": "a calculated one from the Materials Cloud three-dimensional crystals database, as copied in the data set Massive Atomic Diversity"}, "values": {"r²SCAN_gap_without_the_coupling_eV": 3.25, "r²SCAN_gap_with_the_coupling_eV": 3.25, "valence_top_at": "zone-boundary point k = (1, 0, 0)", "conduction_bottom_at": "near k = (0.46, 0.04, −0.58)", "valence_spin_splitting_meV": 0, "valence_spin_splitting_coefficient_α_eV_Å": 0, "conduction_spin_splitting_meV": 0, "conduction_spin_splitting_coefficient_α_eV_Å": 0}, "ground_state": {"method": "r²SCAN+rVV10", "program": "dft", "energy_above_hull_meV_per_atom": 491, "magnetic_order": "none"}, "notes_on_the_results": {"notes": ["Without the coupling, neither edge is a threefold level that lies clear of the other bands, so no split-off energy is given."]}, "run_times": {"this_property": ["r²SCAN single point (36 atoms, 24 k-points): 10 s on 4 vCPUs (AMD EPYC).", "r²SCAN single point (36 atoms, 126 k-points): 10 s on 16 vCPUs (AMD EPYC).", "r²SCAN single point with band energies, 3 runs (36 atoms, 24 k-points): from 8 s (bands at 42 k-points) to 13 s (bands at 78 k-points) on 16 vCPUs (AMD EPYC), summing to 29 s.", "r²SCAN+SOC single point with band energies (36 atoms, 24 k-points, with a search for the band edges over many further k-points): 19 s on 16 vCPUs (AMD EPYC).", "Together these used 16 vCPU-minutes."]}}